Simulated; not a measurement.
{"formula": "Cs2RbCaF6", "space_group": "Fm-3m", "property": "relaxed structure and formation energy", "method": {"name": "r²SCAN", "program": "dft", "known_error": "On oxides and halides in our tests, it missed measured formation enthalpies by 0.07 eV per atom and volumes by 1% on average. Its competing phases and elements may have used any of our builds. Put on one zero, their energies agreed within 0.13 meV per atom in nine of ten, but about one magnetic run in fifty ended in another state."}, "notes": ["A learned potential took the relaxation's first steps, and DFT finished it. No distortion of lower symmetry was looked for, except any that an order of spins or orbitals brings, so the crystal may be unstable against one.", "The hull is built from a list of measured and predicted phases of these elements, in the same method. Most of those were relaxed by a learned potential and then loosely by DFT, which in a few left the potential's cell as it was.", "The states at the Fermi level are averaged over about 0.1 eV.", "The formation energy is relative to bcc Cs, bcc Rb, fcc Ca and F₂ molecules.", "Our list of phases has no other structure of this formula, so none was compared.", "r²SCAN can give a metal moments that are too large, or that the real one lacks, and can choose the wrong order."], "caution": "Some of these results are doubtful; see the notes after them.", "structure": {"cell": {"a": 9.595}, "sites": [["Cs", "8c", 0.25, 0.25, 0.25], ["Rb", "4a", 0, 0, 0], ["Ca", "4b", 0.5, 0.5, 0.5], ["F", "24e", 0.2702, 0, 0]], "relaxed_in": "r²SCAN", "before_relaxation": {"source": "a calculated one from the Alexandria database", "space_group": "Fm-3m", "cell": {"a": 9.837}, "sites": [["Cs", "8c", 0.25, 0.25, 0.25], ["Rb", "4a", 0, 0, 0], ["Ca", "4b", 0.5, 0.5, 0.5], ["F", "24e", 0.272, 0, 0]]}}, "values": {"formation_energy_eV_per_atom": -2.947, "energy_above_hull_meV_per_atom": 111, "cohesive_energy_eV_per_atom": 3.89, "band_gap_eV": 0.0, "states_at_fermi_level_per_eV_per_atom": 0.82, "unenhanced_sommerfeld_coefficient_mJ_per_K2_per_mol_of_atoms": 1.92, "density_g_per_cm3": 3.8, "volume_Å3_per_atom": 22.09, "magnetic_order": "ferromagnetic", "kind_of_order_is_decided_in_this_method": false, "net_moment_μB_per_formula_unit": 1.0, "dimensions_of_bonding": 3, "is_polar": false, "nearest_neighbours_Å": {"Ca–F": 2.2, "Rb–F": 2.59, "Cs–F": 3.4}, "neighbours": {"Cs": "12 F at 3.40 Å [CsF₁₂ cuboctahedron]", "Rb": "6 F at 2.59 Å [RbF₆ octahedron]", "Ca": "6 F at 2.20 Å [CaF₆ octahedron]", "F": "1 Ca at 2.20 Å, 1 Rb at 2.59 Å and 4 Cs at 3.40 Å"}, "lowest_mixture_of_other_formulas": [{"formula": "CsCaF3", "space_group": "Pm-3m", "share_of_atoms": 0.5, "formation_energy_eV_per_atom": -3.74, "structure_is_from": "the Materials Project"}, {"formula": "CsF2", "space_group": "I4/mmm", "share_of_atoms": 0.3, "formation_energy_eV_per_atom": -2.049, "structure_is_from": "Alexandria"}, {"formula": "RbF", "space_group": "Fm-3m", "share_of_atoms": 0.2, "formation_energy_eV_per_atom": -2.87, "structure_is_from": "the Materials Project"}], "energy_above_that_mixture_meV_per_atom": 111}, "notes_on_the_results": {"notes": ["The magnetic order is undecided, since the lowest states are too close to rank with confidence.", "The crystal's carriers and moments are those of holes in its anions' p bands. A functional without exact exchange spreads such holes too far, and so can a hybrid on the same symmetric structure. A real crystal would probably trap them, on single anions or in bonds between two, and not be a magnetic metal."]}, "run_times": {"relaxation_and_ground_state": ["The learned potential PET-MAD, first guess at the structure, which DFT may not use (10 atoms): 12 s on 4 vCPUs (AMD EPYC).", "r²SCAN single point, 12 runs: from 6 s (10 atoms, 5×5×5 k-mesh, light settings) to 38 s (20 atoms, 64 k-points, spin-polarised, light settings) on 4 vCPUs (Intel Xeon), summing to 3.6 min.", "r²SCAN single point, 4 runs (spin-polarised): from 6 s (20 atoms, 64 k-points, light settings) to 24 s (20 atoms, 216 k-points) on 16 vCPUs (Intel Xeon), summing to 54 s.", "r²SCAN relaxation (10 atoms, 6×6×6 k-mesh, spin-polarised, 4 steps): 9 s on 16 vCPUs (Intel Xeon).", "r²SCAN single point with band energies (10 atoms, 432 k-points, bands at 45 k-points, spin-polarised): 15 s on 16 vCPUs (Intel Xeon).", "r²SCAN single point with band energies (10 atoms, 432 k-points, bands at 2 k-points, spin-polarised): 14 s on 4 vCPUs (Intel Xeon).", "Together these used 37 vCPU-minutes."]}}